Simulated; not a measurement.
{"material": "amorphous Si₁₁Se₈₉", "nominal_atomic_percent": {"Se": 89.0, "Si": 11.0}, "how_its_cells_were_made": "A learned potential (a NEP) cooled 6 melts of about 100 atoms (starting temperature 1200 K) at 0.7 K/ps, under 0.3 GPa, and another, PET-MAD, annealed them. VASP, in r²SCAN+rVV10 without spin, then relaxed each glass's atoms and volume at 0 K. The melts were cooled under a load, which was chosen to bring six trial glasses near their measured densities. So fast a quench leaves more disorder than a real glass has, and the composition may really crystallise or unmix.", "cells": 6, "density": {"method": "The volume that VASP's r²SCAN+rVV10 gave after the learned potential's quench.", "known_error": "It was about 4% under the measured density in 32 chalcogenide glasses and films.", "g_per_cm3": 3.95}, "thermal_conductivity": {"method": "Calculated by the harmonic theory of Allen and Feldman, in r²SCAN+rVV10 without spin, by our plane-wave PAW DFT code. That relaxed each cell's atoms again at its volume, to 0.003 eV/Å, and found its force constants by perturbation theory, at 300 eV and Γ. They were interpolated to 4×4×4 wavevectors, with the long-ranged forces of the Born charges. Those forces are left out in cell 6, where the filled and empty levels at that k-point, which may be a defect's, lie within 0.5 eV, and the levels there are smeared by 0.05 eV. A mode's diffusivity sums its couplings to the others by the heat flux, and we gave that sum's delta function a Gaussian's standard deviation of 0.37 to 0.39 meV, which is four spacings of the lower half of the modes. The modes have Bose–Einstein statistics, and the structure is frozen at every temperature. Anharmonicity, the long free paths of sound waves, any electrons' heat and a film's interfaces are left out.", "known_error": "It usually reads low, and it failed its check on changes. For about 35 chalcogenide glasses and films at room temperature, it gave a median of about 0.75 of the measured value, and 0.6 to 1.15 for eight in ten. Most bulk selenides read about 0.7, as did Ge₂Sb₂Te₅, the best-measured film, while one laboratory's films and two Te-rich glasses mostly read high. It followed the changes among bulk Ge–Ga–Se glasses, but among like tellurides it did worse than assuming none. Other temperatures are unchecked, and many such glasses soften or crystallise below 600 K.", "numerical_tests": "In tests on about ten chalcogenide cells, another k-point moved the value at 300 K by up to 4%, and the recommended 500 eV by about 1% at most. Leaving out the Born charges' forces lowered it by 2 to 6%. VASP's force constants, with our own sum, gave 7% more in one cell. Twice the atoms moved GeSe₂'s by −1 ± 3%.", "cautions": ["Some of these results are doubtful; see the notes after them."], "at_300_k_w_per_m_k": 0.127, "its_standard_error_over_the_cells": 0.003, "by_cell_at_300_k_w_per_m_k": {"1": 0.124, "2": 0.124, "3": 0.121, "4": 0.12, "5": 0.134, "6": 0.139}, "thermal_diffusivity_at_300_k_mm2_per_s": 0.101, "by_temperature_w_per_m_k": {"100 K": 0.117, "150 K": 0.123, "200 K": 0.125, "250 K": 0.126, "300 K": 0.127, "400 K": 0.128, "500 K": 0.128, "600 K": 0.129}, "notes_on_the_results": {"cautions": ["In cells 2 and 5, some interpolated modes away from Γ are imaginary, and are left out."]}}, "minimum_thermal_conductivity": {"method": "Cahill and Pohl's formula, for comparison, with the speeds of sound from Voigt's averages of VASP's r²SCAN+rVV10 elastic constants. For those a learned potential proposed how the ions follow a strain.", "known_error": "It reads high. For about 35 chalcogenides, the value at 300 K was a median 1.3 times the measured one, and 1.1 to 2.1 for eight in ten. Such cells' Young's moduli average about 14% under the measured ones, so the speeds are probably a little low.", "longitudinal_and_transverse_speeds_km_per_s": [2.02, 1.08], "at_300_k_w_per_m_k": 0.23, "at_high_temperature_w_per_m_k": 0.24}, "thermodynamics": {"method": "Our harmonic sums over the same r²SCAN+rVV10 modes of our DFT code, at constant volume.", "known_error": "They weren't checked against measurements. They leave out anharmonicity, expansion, the glass transition and the configurational entropy.", "heat_capacity_j_per_g_k": {"100 K": 0.229, "150 K": 0.271, "200 K": 0.295, "250 K": 0.309, "300 K": 0.317, "400 K": 0.326, "500 K": 0.331, "600 K": 0.334}, "vibrational_entropy_at_300_k_j_per_k_and_mole_of_atoms": 41.6, "zero_point_energy_mev_per_atom": 29.2}, "vibrations": {"method": "Our sums over the same harmonic r²SCAN+rVV10 modes and Allen–Feldman diffusivities of our DFT code, with the cells pooled. A participation ratio is 1 where all atoms share a mode's energy equally.", "known_error": "They weren't checked against measurements. In four cells of various glasses, VASP's wavenumbers agreed within about 5 cm⁻¹ (root mean square). So small a cell describes the lowest band poorly, and overstates a localised mode's participation ratio.", "columns": ["per cent of the modes", "their mean diffusivity in mm²/s", "per cent of the conductivity at 300 K", "their mean participation ratio at Γ", "per cent of the infrared intensity at Γ, by the Born charges of cells 1, 2, 3, 4 and 5"], "by_wavenumber_per_cm": {"0 to 50": [20.3, 0.252, 54.0, 0.46, 0.8], "50 to 100": [23.1, 0.129, 31.3, 0.41, 2.7], "100 to 150": [17.9, 0.056, 10.3, 0.28, 3.1], "150 to 200": [2.3, 0.011, 0.3, 0.09, 0.7], "200 to 250": [14.3, 0.013, 1.8, 0.11, 8.7], "250 to 300": [11.0, 0.01, 1.0, 0.08, 4.9], "300 to 350": [1.1, 0.0, 0.0, 0.03, 0.8], "350 to 400": [2.7, 0.02, 0.4, 0.04, 29.2], "400 to 450": [4.2, 0.024, 0.8, 0.05, 38.9], "450 to 500": [3.0, 0.01, 0.2, 0.05, 10.3]}}, "dielectric_response": {"method": "Perturbation theory in r²SCAN+rVV10 by our DFT code, on one shifted k-point, with the ions' part from the harmonic modes at Γ. One soft mode can dominate that part in a cell, so these are medians over cells 1, 2, 3, 4 and 5.", "known_error": "These weren't checked against measurements, and defect levels in a quenched cell's gap can inflate them. In 99 chalcogenide cells the electronic constant was a median 6% above that of a method in VASP, and the static one 9%.", "electronic_dielectric_constant": 6.4, "static_dielectric_constant": 7.84, "mean_born_charges_e": {"Se": -0.28, "Si": 2.28}}, "run_times": ["r²SCAN+rVV10 relaxation, perturbation theory with a field and Allen–Feldman sums in our DFT code, 5 runs (100 atoms): 996 to 1,171 s each on 16 vCPUs (AMD EPYC).", "r²SCAN+rVV10 relaxation, perturbation theory and Allen–Feldman sums in our DFT code (100 atoms): 875 s on 16 vCPUs (AMD EPYC)."]}